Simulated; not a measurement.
{"formula": "CoPd5", "space_group": "Cmmm", "property": "magnetic ground state among collinear orders", "method": {"name": "r²SCAN", "program": "dft", "known_error": "On metals of V to Ni other than oxides and halides in our tests, it told rightly whether a magnet has a net moment or is an antiferromagnet in 82 of 96, made strong magnets' net moments 14% too large on average, and gave moments to 13 of 22 that have no magnetic order. Its competing phases and elements may have used one too. Put on one zero, their energies agreed within 0.13 meV per atom in nine of ten, but about one magnetic run in fifty ended in another state."}, "notes": ["The moments are spins alone, and a site's is that within a sphere whose radius is about 0.4 of its atom's shortest bond.", "A label such as Pd1 counts that element's sites, in the structure's order.", "Moments that are too large can reverse the polarisation's sign, as they do in iron.", "r²SCAN puts the magnetic metals Cr, Fe and Co too low in energy beside many of their compounds, so one that has been made can seem unstable, most of all where that element is among its competing phases.", "In our tests r²SCAN made most magnetic metals' net moments too large, a few by over half. A weak moment can be several times too large, and even a large one may not be real."], "caution": "Some of these results are doubtful; see the notes after them.", "values": {"magnetic_order": "ferromagnetic", "kind_of_order_is_decided_in_this_method": true, "net_moment_μB_per_formula_unit": 3.98, "magnetisation_T": 0.53, "site_moments_μB": {"Co": 2.36, "Pd1": 0.39, "Pd2": 0.34, "Pd3": 0.36}, "spin_polarisation_at_fermi_level_percent": -53, "list_of_orders": [{"order": "parallel spins", "energy_meV_per_magnetic_atom": 0}, {"order": "parallel spins with another filling of the orbitals", "energy_meV_per_magnetic_atom": 49}, {"order": "spins opposed in none of the Co–Co pairs at 3.86 Å, none at 3.88 Å and half at 6.11 Å", "energy_meV_per_magnetic_atom": 59}, {"order": "spins opposed in none of the Co–Co pairs at 3.86 Å, none at 3.88 Å and all at 6.11 Å", "energy_meV_per_magnetic_atom": 66}, {"order": "spins opposed in all of the Co–Co pairs at 3.86 Å, none at 3.88 Å and half at 6.11 Å", "energy_meV_per_magnetic_atom": 94}]}, "structure": {"cell": {"a": 3.862, "b": 11.585, "c": 3.885}, "sites": [["Co", "2a", 0, 0, 0], ["Pd", "2c", 0.5, 0, 0.5], ["Pd", "4i", 0, 0.3379, 0], ["Pd", "4j", 0, 0.1643, 0.5]], "relaxed_in": "r²SCAN", "starting_structure": "a calculated one from the Alexandria database"}, "ground_state": {"method": "r²SCAN", "program": "dft", "energy_above_hull_meV_per_atom": 4}, "notes_on_the_results": {"notes": ["By their coarse meshes of k-points, the list's energies can be several meV off.", "The polarisation is averaged over about 0.1 eV, and is negative since it favours the minority spin.", "This is the lowest state found from nine collinear starts. The list's distances and energies, per Co, are from rougher runs with fewer k-points, on the structure relaxed from parallel spins. With the two compared states relaxed and with the full k-points, the best other state lies 61 meV per Co higher. The list leaves out further states, from +86 up."]}}